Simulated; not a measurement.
{"formula": "CaMnO3", "space_group": "I4/mmm", "property": "electric field gradients and quadrupole couplings", "method": {"name": "r²SCAN+U (U = 1.7 eV on Mn)", "program": "dft", "known_error": "In our tests on 74 crystals, none a known magnet or with a U, 83 quadrupole couplings lay typically 10% from the measured ones, but small ones can be far off, and in four salts with nearly degenerate d orbitals Fe's Mössbauer splittings were mostly 1.6 to 3 times too large."}, "notes": ["The gradients are for atoms at rest. Vzz is the tensor's principal value of largest size. A coupling is the size of eQVzz/h, for the isotope's tabulated quadrupole moment Q (Stone, IAEA, INDC(NDS)-0833, 2021). A site's number counts its element's sites in the structure's order.", "The gradients are those of the magnetic state, whose order, uneven filling of the orbitals or slight distortion can give a site a gradient or an asymmetry that the structure's symmetry forbids. Where it makes a site's atoms differ, the largest is given. An NQR line leaves out the hyperfine field of that order, which would split it.", "The remaining notes are on the crystal's structure and ground state.", "In our tests on oxides, the gap in r²SCAN with a U missed measured ones by 0.5 eV on average, and was about as often too wide as too narrow.", "r²SCAN+U can choose the wrong magnetic order, or give one to a crystal that really has none."], "caution": "Some of these results are doubtful; see the notes after them.", "values": {"sites": {"Ca1": {"Vzz_1e21_V_per_m2": 7.74, "asymmetry": 0.0, "isotope": "43Ca", "quadrupole_coupling_size_MHz": 7.64, "highest_NQR_line_MHz": 1.64}, "Ca2": {"Vzz_1e21_V_per_m2": -1.42, "asymmetry": 0.0, "isotope": "43Ca", "quadrupole_coupling_size_MHz": 1.4, "highest_NQR_line_MHz": 0.3}, "Ca3": {"Vzz_1e21_V_per_m2": -3.23, "asymmetry": 0.96, "isotope": "43Ca", "quadrupole_coupling_size_MHz": 3.19, "highest_NQR_line_MHz": 0.615}, "Mn": {"Vzz_1e21_V_per_m2": -0.5, "asymmetry": 0.32, "Vzz_axis": "along c", "isotope": "55Mn", "quadrupole_coupling_size_MHz": 4.03, "highest_NQR_line_MHz": 1.18}, "O1": {"Vzz_1e21_V_per_m2": 10.8, "asymmetry": 0.05, "isotope": "17O", "quadrupole_coupling_size_MHz": 6.7, "highest_NQR_line_MHz": 2.01}, "O2": {"Vzz_1e21_V_per_m2": 11.2, "asymmetry": 0.09, "isotope": "17O", "quadrupole_coupling_size_MHz": 6.96, "highest_NQR_line_MHz": 2.09}}}, "structure": {"cell": {"a": 7.479, "c": 7.388}, "sites": [["Ca", "2a", 0, 0, 0], ["Ca", "2b", 0, 0, 0.5], ["Ca", "4c", 0, 0.5, 0], ["Mn", "8f", 0.25, 0.25, 0.25], ["O", "8h", 0.2154, 0.2154, 0], ["O", "16n", 0, 0.2523, 0.2885]], "relaxed_in": "r²SCAN+U (U = 1.7 eV on Mn)", "starting_structure": "a calculated one from the Open Quantum Materials Database"}, "ground_state": {"method": "r²SCAN+U", "program": "dft", "energy_above_hull_meV_per_atom": 32, "magnetic_order": "antiferromagnetic"}, "notes_on_the_results": {"notes": ["By Löwdin's projections, Mn's d orbitals hold 4.98 electrons, and dxy + dx²−y² − (dxz + dyz)/2 − dz² is 0.00, with z along the axis of Vzz. These counts move charge from anions to cations, so they compare only between sites with like neighbours, and to about 0.03 electron. A positive imbalance makes Vzz more positive, but uneven p orbitals, which aren't counted, often outweigh it.", "Where the asymmetry is near 1, Vzz's sign and axis say little.", "The remaining notes are on the crystal's structure and ground state.", "Another structure of this formula, one from the Materials Project in space group Pnma, lies 19 meV per atom below the crystal."]}, "run_times": {"this_property": ["r²SCAN+U single point with electric field gradients (40 atoms, 5×5×5 k-mesh, spin-polarised): 29 s on 16 vCPUs (Intel Xeon).", "r²SCAN+U single point (40 atoms, 5×5×5 k-mesh, spin-polarised): 42 s on 16 vCPUs (Intel Xeon).", "Together these used 19 vCPU-minutes."]}}